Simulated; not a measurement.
{"title": "SF₆ breaking its S–F bond, on bare TiN(100)", "sort": "an etchant's dissociation", "process": "chemical etching, by neutral molecules or atoms in a vacuum, with no ions, light or solvent", "equation": "the surface + SF₆(g) → 2 F (each on 1 Ti) + SF₄ (on 1 Ti), where S105–F108 is stretched by over a fifth, where the SF₄ is held only through its F, with no bond from its S to the surface", "notation": "A star marks an atom that is bound to the rest of the solid, a dot a dangling bond, and (g) one molecule or atom in the gas.", "surface": "bare TiN(100).", "molecules": ["SF₆, sulfur hexafluoride"], "series": [{"series": "A molecule breaks one of its bonds on a bare surface (the surface: bare TiN(100))", "what_changes": "the etchant", "here": "SF₆"}, {"series": "A molecule breaks one of its bonds on a bare surface (the etchant: SF₆)", "what_changes": "the surface and its site", "here": "bare TiN(100)"}], "method": {"slab": "The slab was cut from the bulk crystal, with 4 atomic layers. The lowest 2 are held at the bulk's places. For this record DFT relaxed all but the 52 held atoms of the slab's 104 (Ti₅₂N₅₂), in a periodic cell of 10.77 by 10.77 Å at 90° (1.16 nm²) that is 25 Å high.", "dft": "Plane-wave PAW DFT, with a cutoff of 570 eV (around which the plane waves fade out), a 3×3 mesh of k-points centred on Γ, Gaussian smearing of 0.2 eV and a dipole correction. Each gas is one molecule in a box, at the same cutoff. Structures were converged on r²SCAN+rVV10's own forces, to 0.03 eV/Å unless a doubt says otherwise, by our optimiser, in which a learned potential only chooses the next point. Each energy is then a single point with a search for lower electronic states, magnetic ones included. The values in rev-vdW-DF2 and RPBE are such single points on r²SCAN+rVV10's structures, and not those methods' own minima or saddles. RPBE has no dispersion term, so can put a state that dispersion binds, as it does a large adsorbed molecule, far too high.", "search": "Paths were searched with the potential PET-MAD (PET-MAD-S 1.6, learned from r²SCAN without spin), with D3(BJ) added. From 3 choices of reacting atoms it relaxed 97 poses with the bonds half made, tried to climb from 4 of them to saddles, and drove the bonds from 10 other starts, and found 5 paths, repeats included. The choices were of these sorts: with only F drawn to Ti; with F drawn to Ti and S to N; with F drawn to Ti and S to Ti. 3 of the lowest paths were then tried in DFT. The record gives one that runs downhill from the gas if there is one, and otherwise the lowest, preferring those without side reactions. A lower path, or another reaction altogether, may exist. Any barrier between the gas and the path's start wasn't searched for in DFT. Beside those counts, a second search from 22 new starts, with another learned potential, offered DFT no further path. The lowest product was sought from poses of the whole gas, and then by 493 relaxations in another learned potential, with the fragments set down at random sites or as in like cases' products. DFT relaxed 2 of the forms that those searches gave. The times that are listed leave out those searches' runs on the potentials.", "zero_point_terms": "They are harmonic, from the vibrations of 17 atoms at and around the reacting bonds, with all the others held.", "warnings": "The optimiser's points go through the program's interface for dynamics, which can warn of a trajectory's energy whenever the search jumps to an unrelated structure. A real change of electronic state at a given structure shows against its single point, and is then listed as a doubt."}, "known_errors": ["This sort of step hasn't been checked against measurements. Where 17 saddles from the same search were set against experiments, mostly for small molecules on silicon and metals, r²SCAN+rVV10's energy from the gas was off by 0.38 eV on average (70% of their mean size), and too low in 16. In a related check of 14 measured bonds of H, O, Cl and I atoms to metals, r²SCAN+rVV10 overbound by a mean 12% (28% in the four with a halogen), where RPBE erred by 5%.", "In a random 44 steps with a whole barrier, a harder search from another seed moved that by a mean 0.04 eV (3%), and lowered no highest saddle by over 0.05 eV, but in two it found only a barrier 0.3 or 0.5 eV (5 or 48%) higher. Of eight with a partial or stray path, it lowered one by 1.05 eV (75% of those barriers' mean). Of 11 with no barrier, it gave a saddle in one. ", "Energies are electronic ones, extrapolated to no smearing, with no zero-point, thermal or entropy terms and no spin–orbit coupling. They hold for this slab and coverage, and the slab's size wasn't varied for this case.", "In tests on other adsorbates, a slab of six layers bound them less strongly than this one, by a mean 0.09 eV in r²SCAN+rVV10 (1 to 11%)."], "doubts": ["Some of these results are doubtful; see the notes after them."], "reacting_bonds": {"mechanism_searched": "One S–F bond parts. The halves were drawn towards open atoms of the surface, but are free to end anywhere, or to part further.", "site_and_mechanism": "with F drawn to Ti and S to N", "bonds_to_break": ["F106–S105"], "pairs_that_the_search_drew_together": ["Ti79–F106", "N92–S105"]}, "outcome": "No barrier was found along this path. DFT followed it downhill to the reacted state. It starts 0.18 eV below the reactants apart, with the gas's nearest atom 3.6 Å from one of the surface's. The lowest product found in which three of the gas's bonds have parted is 3 F (each on 1 Ti) + SF₃ (on 3 Ti), where the SF₃ is held only through its F. A separate search gave no usable product with just one of the gas's bonds parted.", "values": [{"quantity": "barrier from the path's start to its end", "definition": "No saddle was found, in r²SCAN+rVV10. The other methods didn't test that.", "eV": {"r²SCAN+rVV10": 0.0}}, {"quantity": "reaction energy", "definition": "The energy of the path's end less that of the reactants apart. It's negative where the step releases energy. The product is the minimum in which this path ends, and may not be the lowest.", "eV": {"r²SCAN+rVV10": -5.77, "rev-vdW-DF2": -5.64, "RPBE": -4.93}, "agreement": "The slab's 2 methods with dispersion agree on the sign, and span 0.13 eV, or 2% of r²SCAN+rVV10's value. RPBE, without dispersion, has the same sign as r²SCAN+rVV10.", "zero_point_term_to_add_eV": {"r²SCAN+rVV10": -0.14}}, {"quantity": "reaction energy to the lowest product found", "definition": "The energy of a further splitting, to the lowest product of a separate search over sites and conformers, which a learned potential proposed and DFT relaxed. No path to that product was calculated. This case's series take this value. In it S105 is bonded to F109, F107 and F111; F106 is bonded to Ti86; F108 is bonded to Ti91; F110 is bonded to Ti83.", "eV": {"r²SCAN+rVV10": -8.74, "rev-vdW-DF2": -8.35, "RPBE": -7.43}, "agreement": "The slab's 2 methods with dispersion agree on the sign, and span 0.39 eV, or 4% of r²SCAN+rVV10's value. RPBE, without dispersion, has the same sign as r²SCAN+rVV10."}], "states": {"about": "All of these are r²SCAN+rVV10's, unless a key names another method. An atom's number is its place in the cell, and a bonded neighbour is any atom within about 1.3 times the sum of the covalent radii, which at a saddle can be a mere contact. Energies count from the surface before the step, with any arriving gas far away. Where a molecule has no bound empty level, its LUMO is a state of its box. A d band's centre is taken from 10 eV below the Fermi level to 5 eV above. The dipole is the whole cell's, and is positive where its positive end is on top.", "in_order": [{"state": "the surface before the step", "is": "a minimum", "bonded_neighbours_Å": {"Ti79": "N66 2.00, N104 2.12, N101 2.12, N92 2.12, N102 2.12", "N92": "Ti80 2.12, Ti83 2.12, Ti84 2.12, Ti79 2.12, Ti58 2.16"}, "bader_charges_e": {"Ti79": 1.84, "N92": -1.78}, "work_function_eV": 2.79, "d_band_centres_from_the_fermi_level_eV": {"Ti79": 0.6}, "dipole_e_Å": -0.14}, {"state": "the arriving gas", "is": "a molecule of SF₆", "lengths_Å": {"F106–S105": 1.57}, "bonded_neighbours_Å": {"S105": "F107 1.57, F111 1.57, F109 1.57, F110 1.57, F106 1.57, F108 1.57", "F106": "S105 1.57"}, "bader_charges_e": {"S105": 4.15, "F106": -0.69}, "homo_lumo_gap_eV": {"r²SCAN+rVV10": 8.23}}, {"state": "the path's start", "is": "no minimum, but the point from which DFT's free relaxation began, as the potential's search placed it", "energy_eV": -0.18, "lengths_Å": {"F106–S105": 1.58, "Ti79–F106": 5.07, "N92–S105": 4.94}}, {"state": "the path's end", "is": "a minimum", "energy_eV": -5.77, "lengths_Å": {"F106–S105": 2.41, "Ti79–F106": 3.61, "N92–S105": 3.27}, "bonded_neighbours_Å": {"Ti79": "N66 1.99, N101 2.11, N92 2.11, N104 2.11, N102 2.12", "N92": "Ti58 2.09, Ti79 2.11, Ti83 2.12, Ti80 2.12, Ti84 2.13", "S105": "F107 1.56, F111 1.56, F109 1.61, F108 1.97", "F106": "Ti80 1.89"}, "bader_charges_e": {"Ti79": 1.85, "N92": -1.7, "S105": 2.68, "F106": -0.72, "sum over the atoms from the gas": -1.48}, "work_function_eV": 3.66, "dipole_e_Å": -0.72, "other_bonds_since_the_reactants": "Ti80–F106, Ti83–F110 and Ti84–F108 formed, and S105–F110 parted"}]}, "structures": {"about": "Positions in Å of the reacting groups and the atoms that hold them, with the vacuum along +z. The minima and saddles are r²SCAN+rVV10's. The slab is periodic in its plane, so two bonded atoms may be printed a cell apart.", "the path's start": "Ti58 11.19 8.70 10.23; N66 9.11 8.28 10.24; Ti79 9.11 8.29 12.24; Ti80 10.77 10.77 12.24; Ti83 11.60 6.63 12.24; Ti84 13.25 9.11 12.25; N92 11.18 8.70 12.39; N101 7.04 7.87 12.39; N102 8.70 10.36 12.39; N104 9.53 6.21 12.39; S105 12.32 8.95 17.19; F106 11.10 9.80 16.65; F107 12.99 10.26 17.75; F108 13.07 9.15 15.81; F109 11.57 8.74 18.57; F110 11.65 7.63 16.63; F111 13.54 8.10 17.73", "the path's end": "Ti58 11.20 8.70 10.24; N66 9.12 8.29 10.24; Ti79 9.11 8.28 12.23; Ti80 10.77 10.77 12.46; Ti83 11.60 6.63 12.49; Ti84 13.27 9.11 12.35; N92 11.18 8.70 12.33; N101 7.04 7.87 12.39; N102 8.68 10.35 12.34; N104 9.51 6.21 12.35; S105 11.82 8.91 15.53; F106 10.73 10.71 14.36; F107 12.34 10.18 16.27; F108 13.41 9.14 14.40; F109 10.58 8.76 16.55; F110 11.54 6.67 14.36; F111 12.69 7.93 16.36"}, "notes_on_the_results": {"doubts": ["By the path's end, S105–F110 parted too. The search didn't ask for that, and the energies include it.", "The program warned of the electronic state or energy of the path's start (density in vacuum)."]}, "run_times": ["search for the step's paths with the learned potential PET-MAD and D3(BJ) (111 atoms): 3,349 s on 16 vCPUs (AMD EPYC).", "starts for a second search with the learned potential PET-MAD and D3(BJ) (111 atoms): 454 s on 8 vCPUs (AMD EPYC).", "searches for saddles and their ends with a learned potential, and not DFT (111 atoms): 142 s on one shared H100.", "r²SCAN+rVV10 relaxation, with the learned potential PET-MAD choosing the steps, 4 runs (104 to 111 atoms): 124 to 644 s each on 16 vCPUs (AMD EPYC, AMD EPYC 9755).", "r²SCAN+rVV10 single point, with a search for lower electronic states, 6 runs (104 to 111 atoms): 644 to 1,666 s each on 16 vCPUs (AMD EPYC, AMD EPYC 9755).", "r²SCAN+rVV10 relaxation of a molecule in the DFT code, with the learned potential PET-MAD choosing the steps (7 atoms): 19 s on 8 vCPUs (AMD EPYC).", "r²SCAN+rVV10 single point of a molecule in the DFT code, with a search for lower electronic states (7 atoms): 17 s on 8 vCPUs (AMD EPYC).", "r²SCAN+rVV10 search for saddles and their ends in the DFT code, with the learned potential PET-MAD choosing the steps (111 atoms): 9,065 s on 16 vCPUs (AMD EPYC).", "rev-vdW-DF2 single point, with a search for lower electronic states, 3 runs (104 to 111 atoms): 318 to 600 s each on 16 vCPUs (AMD EPYC, Intel Xeon 6975P-C).", "RPBE single point, with a search for lower electronic states, 3 runs (104 to 111 atoms): 340 to 604 s each on 16 vCPUs (AMD EPYC, Intel Xeon 6975P-C).", "rev-vdW-DF2 single point of a molecule in the DFT code, with a search for lower electronic states (7 atoms): 13 s on 8 vCPUs (AMD EPYC).", "RPBE single point of a molecule in the DFT code, with a search for lower electronic states (7 atoms): 8 s on 8 vCPUs (AMD EPYC).", "r²SCAN+rVV10 force constants by finite differences in the DFT code, 2 runs (104 to 111 atoms): 2,523 to 4,138 s each on 16 vCPUs (AMD EPYC).", "r²SCAN+rVV10 force constants by finite differences in the DFT code (7 atoms): 94 s on 8 vCPUs (AMD EPYC)."]}